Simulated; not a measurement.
{"formula": "Zr3Al", "space_group": "Pm-3m", "property": "relaxed structure and ground state", "method": {"name": "r²SCAN+rVV10", "program": "dft", "in_general": "The crystal is relaxed with density functional theory in a plane-wave PAW code, using r²SCAN+rVV10, with spin. That is r²SCAN, a meta-GGA functional, with the nonlocal rVV10 term for dispersion forces. DFT starts from a learned potential's guess (PET-MAD or PET-OMat) where that lies near the starting structure, and from the starting structure too where the guess goes far. A few collinear magnetic orders are tried wherever a moment survives, and the relaxation keeps the starting symmetry unless such an order lowers it. All this is at 0 K, for perfectly ordered crystals, without zero-point energy, spin–orbit coupling or a Hubbard U."}, "values": {"volume_Å3_per_atom": 20.78, "density_g_per_cm3": 6.01, "formation_energy_eV_per_atom": -0.31, "cohesive_energy_eV_per_atom": 5.73, "band_gap_eV": 0.0, "magnetic_order": "none"}, "structure": {"cell": {"a": 4.364}, "sites": [["Zr", "3c", 0, 0.5, 0.5], ["Al", "1a", 0, 0, 0]], "relaxed_in": "r²SCAN+rVV10", "starting_structure": "a calculated one from the Materials Project", "before_relaxation": {"space_group": "Pm-3m", "cell": {"a": 4.377}, "sites": [["Zr", "3c", 0, 0.5, 0.5], ["Al", "1a", 0, 0, 0]]}}, "notes_on_the_results": {"notes": ["Relaxed Zr₃Al: space group Pm-3m, 4 atoms in the primitive cell, 20.78 Å³ per atom, 6.01 g/cm³", "Neighbours: Zr has 8 Zr at 3.09 Å and 4 Al at 3.09 Å [cuboctahedron]. Al has 12 Zr at 3.09 Å [cuboctahedron].", "Formation energy: −0.310 eV per atom, from ω-Zr (space group P6/mmm, lower in r²SCAN+rVV10 than its usual form) and fcc Al (space group Fm-3m).", "Magnetism: no moments. No lower state came from starting with parallel or opposed spins.", "Band gap (r²SCAN+rVV10): none, so it is a metal. The density of states at the Fermi level, averaged over about 0.1 eV, is 0.67 per eV per atom."]}, "run_times": {"this_calculation": ["r²SCAN+rVV10 single point, 10 runs: from 3 s (4 atoms, 432 k-points, light settings) to 8 s (8 atoms, 216 k-points, spin-polarised, light settings) on 4 vCPUs, summing to 59 s.", "r²SCAN+rVV10 relaxation (4 atoms, 500 k-points, 5 steps): 9 s on 4 vCPUs (Intel Xeon).", "r²SCAN+rVV10 relaxation (4 atoms, 2,916 k-points, 4 steps): 6 s on 16 vCPUs (AMD EPYC).", "r²SCAN+rVV10 single point with band energies (4 atoms, 9×9×9 k-mesh, bands at 118 k-points): 5 s on 4 vCPUs (AMD EPYC).", "Together these used 6.5 vCPU-minutes."]}}